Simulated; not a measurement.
{"material": "amorphous SiO₂/largely crystalline HfO₂ with an oxide layer of 50% Hg and 50% Lu", "family": "dipole layers between amorphous silica and largely crystalline hafnia", "design": {"dopant": "Lu", "codopant": "Hg", "share": 50}, "added_cations_1e14_per_cm2": {"Hg": 3.63, "Lu": 3.63}, "method": "Learned potentials made this structure. NEP89 quenched the two films, and PET-MAD relaxed them, and then, with every mass set to 25 u, melted the middle of the stack at 5000 K, held it at 3200 K for 4.5 ps, cooled it to 1400 K in 9 ps and then to 100 K, and relaxed it. r²SCAN at 500 eV (PAW, Γ point, dipole correction) then relaxed it for up to 12 steps, towards 0.12 eV/Å. Atoms tagged 0 stayed where the potentials put them, and those tagged 2 moved as one body. The undoped stacks' and crystalline oxides' values were calculated beforehand in the DFT code, with the same PAW files. A threshold shift is the vacuum step of a blank, which is the same stack with a layer of HfO₂, less this stack's.", "check_against_measurements": "This method missed its check: for six elements, differences between mean shifts were 0.32 V off, where 0.25 was allowed and predicting no change gives 0.44. That supports a large change's direction, and not its size. The other quantities are unchecked. No measured shift was compared for Hg. No measured shift was compared for Lu.", "limits": "There is no silicon channel, gate metal or fixed charge, and the layer was put at the interface by hand. The potentials have no explicit long-range electrostatics. PET-MAD's energies favour large dipoles more than r²SCAN's do, so it probably exaggerates differences between layers. The slab's free faces can set its gap. The melt's height is fixed by an assumed volume for each oxide, which the added thickness mostly repeats.", "note": "This is one small glass. Its step scatters from glass to glass by 0.6 to 1.2 V, depending on the layer, so only the mean of many is a prediction. A state's shares are as the DFT code divides it among the atoms, and another division would give other shares.", "zero_of_the_shifts": "The blank only adds HfO₂ to HfO₂, which should shift nothing, yet its vacuum step lies 0.26 ± 0.05 V from that of the stack with no layer, for an unknown cause. So the zero of these shifts is unsure by about that much, and those from the blank were mostly more negative than the measured ones.", "r2SCAN": {"vacuum_step_hafnia_less_silica_eV": -1.622, "slab_gap_eV": 0.808, "highest_filled_state_shares": {"O": 0.9, "Si": 0.0, "Hf": 0.03, "Lu": 0.05, "Hg": 0.02}, "lowest_empty_state_shares": {"O": 0.68, "Si": 0.0, "Hf": 0.03, "Lu": 0.02, "Hg": 0.27}, "threshold_shift_V": -0.059, "largest_force_left_eV_per_angstrom": 0.417, "dopants": {"Hg": {"effective_coordination_number": 2.1, "oxygen_bond_angstrom": 2.082, "share_of_its_oxygens_on_Si": 0.44, "share_of_its_oxygens_on_Hf": 0.33}, "Lu": {"effective_coordination_number": 5.36, "oxygen_bond_angstrom": 2.198, "share_of_its_oxygens_on_Si": 0.32, "share_of_its_oxygens_on_Hf": 0.58}}, "Si_O_Si_bridges": 44, "oxygens_on_one_Si": 8, "O_O_bonds": 0}, "structure_from_the_learned_potentials": {"cell_angstrom": [10.5, 10.5, 29.0], "elements": "O O Si O O Si O Si Si O O O Si O O O O O O O O O O Si O O O O O Si Si O Si Si O O O O Si O O O O Si Si O Si Si Si O O Si Si O Si O O O Si O O O Si O Si O O Si O O O Si O O Hf O O O Hf O Hf O O O O O O Hf O O Hf O O O O O Hf O Hf O Hf O Hf O Hf Hf O Hf Hf Hf O Hf O O Hf O O Hf O Hf O Hf O O O O O O O O Hf Hf O Hf O O O O Hf O Hf O O O Lu Lu O O Lu Hg O O O O Lu Hg Hg Hg O O O O", "tags": "101110010000011110111100011001100101111000100010100000101101001000011010121221211211122112111121122211222212222121212122112212211112111222211212111111111111111111", "positions_angstrom": [[6.511, 7.542, 11.258], [4.267, 9.809, 8.696], [2.622, 9.067, 11.809], [2.948, 0.123, 12.314], [1.06, 1.998, 11.756], [1.011, 0.326, 6.649], [6.202, 9.382, 6.776], [9.95, 8.91, 12.447], [4.406, 6.244, 7.117], [1.91, 1.123, 5.547], [3.037, 5.492, 7.508], [6.726, 3.792, 5.088], [10.164, 8.204, 6.536], [1.102, 6.493, 9.88], [9.469, 7.617, 13.255], [3.271, 6.412, 15.828], [8.821, 2.749, 11.535], [7.624, 4.59, 7.506], [2.385, 9.133, 10.209], [9.735, 10.346, 13.18], [1.099, 8.671, 12.28], [2.862, 1.222, 9.998], [8.337, 10.475, 7.766], [10.288, 6.881, 9.077], [7.386, 8.302, 8.814], [1.676, 3.947, 9.172], [8.753, 9.102, 11.211], [5.408, 3.419, 7.37], [9.9, 5.67, 8.071], [2.965, 4.884, 15.276], [5.297, 7.084, 12.354], [10.489, 1.35, 7.354], [3.357, 1.663, 6.074], [1.424, 4.991, 10.382], [8.288, 2.269, 6.434], [0.287, 4.447, 11.384], [2.829, 5.192, 11.075], [3.593, 2.87, 12.027], [7.848, 7.974, 10.378], [9.252, 4.658, 5.584], [2.946, 2.609, 7.355], [0.332, 9.541, 5.923], [10.376, 1.254, 16.242], [2.288, 4.052, 7.683], [7.985, 3.82, 6.116], [8.599, 2.178, 9.07], [7.649, 2.461, 10.358], [4.647, 9.438, 7.155], [2.821, 10.304, 9.205], [0.233, 6.815, 5.901], [1.908, 10.267, 7.873], [6.268, 4.406, 8.359], [8.918, 1.454, 7.672], [4.84, 5.424, 5.752], [2.63, 1.583, 11.589], [10.433, 8.205, 8.15], [4.98, 5.449, 12.193], [6.657, 3.711, 9.795], [7.622, 9.087, 7.429], [9.028, 6.874, 10.122], [4.16, 0.255, 6.302], [5.475, 5.844, 8.326], [10.348, 3.046, 12.092], [4.175, 7.852, 6.908], [10.364, 5.351, 6.539], [8.543, 8.26, 6.376], [1.026, 4.237, 6.682], [3.626, 4.527, 12.284], [3.886, 8.036, 12.165], [4.233, 2.712, 5.158], [6.872, 1.267, 11.057], [5.255, 3.833, 5.773], [8.749, 7.959, 16.518], [6.716, 0.829, 23.852], [6.807, 2.52, 19.73], [6.719, 4.328, 23.862], [1.465, 0.826, 23.852], [7.927, 10.223, 17.829], [2.761, 9.569, 23.483], [0.451, 0.851, 20.146], [6.714, 6.178, 19.714], [9.486, 2.576, 22.093], [5.604, 0.829, 20.287], [0.175, 9.457, 18.295], [8.37, 2.974, 18.511], [9.158, 7.828, 23.904], [6.764, 6.075, 21.9], [1.596, 2.32, 16.212], [6.05, 4.358, 20.288], [6.761, 9.578, 21.895], [1.641, 6.026, 19.826], [0.034, 4.447, 20.283], [2.805, 1.777, 14.829], [8.059, 8.012, 19.677], [6.765, 2.585, 21.898], [0.408, 6.144, 18.153], [9.755, 4.403, 18.508], [1.513, 6.072, 21.9], [2.763, 2.572, 23.486], [6.717, 7.83, 23.854], [7.108, 9.798, 19.82], [8.181, 0.915, 20.094], [8.012, 9.575, 23.479], [4.233, 9.571, 22.093], [0.099, 0.826, 22.379], [8.014, 2.574, 23.483], [5.509, 7.808, 20.235], [8.013, 6.075, 23.485], [2.762, 6.07, 23.488], [0.098, 7.825, 22.379], [3.906, 7.822, 23.91], [4.36, 0.837, 18.373], [3.911, 4.321, 23.912], [5.555, 2.402, 18.278], [5.347, 7.823, 22.382], [0.371, 7.796, 20.28], [4.236, 6.073, 22.1], [6.542, 9.789, 16.4], [1.465, 7.822, 23.855], [0.102, 4.326, 22.383], [5.614, 9.626, 18.479], [1.678, 9.526, 19.657], [9.158, 0.823, 23.904], [9.484, 9.576, 22.087], [2.625, 4.314, 19.745], [3.906, 0.817, 23.906], [1.516, 2.582, 21.899], [2.772, 1.988, 17.792], [0.488, 2.822, 18.177], [5.034, 0.49, 16.422], [4.466, 8.0, 18.388], [5.352, 4.325, 22.386], [8.31, 5.798, 18.566], [1.873, 2.447, 19.688], [2.822, 4.849, 13.646], [4.238, 2.575, 22.099], [1.511, 9.573, 21.896], [9.161, 4.324, 23.906], [5.347, 0.823, 22.38], [7.544, 5.528, 15.394], [9.518, 7.749, 18.292], [1.468, 4.325, 23.861], [5.418, 6.162, 18.18], [9.486, 6.075, 22.096], [7.731, 0.724, 12.989], [9.588, 0.986, 18.36], [5.504, 8.082, 16.484], [4.393, 4.224, 15.643], [5.569, 5.958, 15.986], [0.408, 9.969, 15.243], [1.618, 4.293, 15.928], [3.056, 9.512, 18.09], [6.882, 2.18, 14.172], [7.237, 9.69, 14.519], [7.938, 7.564, 14.597], [1.993, 8.017, 15.447], [8.593, 4.064, 14.509], [4.873, 2.027, 14.596], [5.884, 7.177, 13.843], [10.157, 3.038, 13.696], [2.858, 7.551, 19.584], [2.964, 0.762, 19.987]]}, "structure_after_r2SCAN": {"cell_angstrom": [10.5, 10.5, 29.0], "elements": "O O Si O O Si O Si Si O O O Si O O O O O O O O O O Si O O O O O Si Si O Si Si O O O O Si O O O O Si Si O Si Si Si O O Si Si O Si O O O Si O O O Si O Si O O Si O O O Si O O Hf O O O Hf O Hf O O O O O O Hf O O Hf O O O O O Hf O Hf O Hf O Hf O Hf Hf O Hf Hf Hf O Hf O O Hf O O Hf O Hf O Hf O O O O O O O O Hf Hf O Hf O O O O Hf O Hf O O O Lu Lu O O Lu Hg O O O O Lu Hg Hg Hg O O O O", "tags": "101110010000011110111100011001100101111000100010100000101101001000011010121221211211122112111121122211222212222121212122112212211112111222211212111111111111111111", "positions_angstrom": [[6.631, 7.704, 11.279], [4.267, 9.809, 8.696], [2.703, 9.235, 11.809], [3.08, 0.29, 12.284], [1.198, 2.182, 11.866], [1.011, 0.326, 6.649], [6.202, 9.382, 6.776], [10.037, 9.116, 12.381], [4.406, 6.244, 7.117], [1.91, 1.123, 5.547], [3.037, 5.492, 7.508], [6.726, 3.792, 5.088], [10.164, 8.204, 6.536], [1.159, 6.578, 9.828], [9.569, 7.835, 13.238], [3.397, 6.733, 15.247], [9.033, 3.107, 11.373], [7.624, 4.59, 7.506], [2.379, 9.247, 10.234], [9.762, 10.548, 13.091], [1.202, 8.873, 12.359], [2.854, 1.306, 9.939], [8.337, 10.475, 7.766], [10.288, 6.881, 9.077], [7.386, 8.302, 8.814], [1.638, 3.966, 9.166], [8.964, 9.159, 11.064], [5.408, 3.419, 7.37], [9.9, 5.67, 8.071], [2.999, 5.209, 14.83], [5.374, 7.27, 12.289], [10.489, 1.35, 7.354], [3.357, 1.663, 6.074], [1.595, 5.106, 10.304], [8.288, 2.269, 6.434], [0.605, 4.671, 11.506], [3.128, 5.274, 10.715], [3.775, 2.992, 11.877], [7.954, 8.046, 10.344], [9.252, 4.658, 5.584], [2.946, 2.609, 7.355], [0.332, 9.541, 5.923], [10.328, 1.702, 16.069], [2.288, 4.052, 7.683], [7.985, 3.82, 6.116], [8.599, 2.178, 9.07], [7.772, 2.633, 10.381], [4.647, 9.438, 7.155], [2.834, 10.361, 9.181], [0.233, 6.815, 5.901], [1.908, 10.267, 7.873], [6.268, 4.406, 8.359], [8.918, 1.454, 7.672], [4.84, 5.424, 5.752], [2.744, 1.725, 11.523], [10.433, 8.205, 8.15], [5.112, 5.629, 12.139], [6.687, 3.778, 9.812], [7.622, 9.087, 7.429], [9.038, 6.845, 10.129], [4.16, 0.255, 6.302], [5.475, 5.844, 8.326], [10.5, 3.286, 12.081], [4.175, 7.852, 6.908], [10.364, 5.351, 6.539], [8.543, 8.26, 6.376], [1.026, 4.237, 6.682], [3.802, 4.653, 12.017], [3.966, 8.191, 12.124], [4.233, 2.712, 5.158], [7.064, 1.558, 11.328], [5.255, 3.833, 5.773], [8.313, 8.547, 16.46], [6.512, 1.487, 23.648], [6.606, 3.171, 19.5], [6.515, 4.986, 23.658], [1.26, 1.485, 23.648], [7.832, 10.784, 17.701], [2.556, 10.227, 23.279], [0.265, 1.513, 19.912], [6.512, 6.814, 19.564], [9.282, 3.234, 21.889], [5.391, 1.47, 20.059], [0.005, 10.075, 18.104], [8.204, 3.624, 18.319], [8.953, 8.486, 23.7], [6.56, 6.733, 21.696], [1.431, 2.886, 16.128], [5.843, 4.983, 20.059], [6.557, 10.236, 21.691], [1.455, 6.658, 19.63], [-0.127, 5.05, 20.046], [2.928, 2.323, 14.97], [7.873, 8.664, 19.562], [6.561, 3.243, 21.694], [0.216, 6.794, 17.936], [9.574, 5.059, 18.277], [1.308, 6.731, 21.696], [2.559, 3.23, 23.282], [6.512, 8.488, 23.65], [6.911, 10.45, 19.646], [7.968, 1.579, 19.908], [7.808, 10.233, 23.275], [4.028, 10.229, 21.889], [-0.106, 1.484, 22.175], [7.809, 3.232, 23.279], [5.318, 8.486, 20.012], [7.809, 6.733, 23.281], [2.557, 6.728, 23.284], [-0.106, 8.483, 22.175], [3.702, 8.48, 23.706], [4.16, 1.42, 18.31], [3.707, 4.979, 23.708], [5.457, 2.908, 17.938], [5.143, 8.481, 22.178], [0.162, 8.437, 20.056], [4.031, 6.731, 21.896], [6.602, 10.101, 16.262], [1.26, 8.48, 23.651], [-0.103, 4.984, 22.179], [5.473, 10.258, 18.194], [1.483, 10.177, 19.484], [8.953, 1.481, 23.7], [9.28, 10.235, 21.883], [2.474, 4.977, 19.557], [3.701, 1.475, 23.702], [1.311, 3.24, 21.695], [2.647, 2.657, 17.682], [0.341, 3.497, 17.896], [4.991, 0.899, 16.08], [4.302, 8.611, 18.203], [5.148, 4.983, 22.182], [8.153, 6.451, 18.491], [1.68, 3.138, 19.536], [2.808, 4.979, 13.252], [4.033, 3.233, 21.895], [1.307, 10.232, 21.692], [8.956, 4.982, 23.702], [5.142, 1.481, 22.176], [7.65, 5.968, 15.4], [9.323, 8.388, 18.215], [1.264, 4.983, 23.657], [5.23, 6.754, 18.019], [9.281, 6.734, 21.892], [7.953, 1.247, 13.219], [9.397, 1.65, 18.187], [5.293, 8.585, 16.301], [4.502, 4.589, 15.198], [5.553, 6.448, 15.85], [0.53, 10.355, 15.333], [1.649, 4.794, 15.602], [2.917, 10.203, 17.954], [6.896, 2.594, 14.605], [7.244, 10.09, 14.384], [7.949, 7.97, 14.435], [2.015, 8.326, 15.219], [8.659, 4.526, 14.461], [4.925, 2.578, 15.079], [5.938, 7.422, 13.792], [10.054, 3.241, 13.669], [2.651, 8.181, 19.323], [2.78, 1.446, 19.858]]}, "run_times": ["melt and quench of 2 cells with the learned potential PET-MAD, 64 runs (162 atoms): 2,402 to 5,779 s each on 4 vCPUs (AMD EPYC, Intel Xeon).", "r²SCAN relaxation, 122 runs (162 atoms): 155 to 1,559 s each on 16 vCPUs (AMD EPYC, Intel Xeon).", "HSE06 single point, 3 runs (162 atoms): 502 to 911 s each on 16 vCPUs (AMD EPYC, Intel Xeon)."]}